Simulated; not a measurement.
{"formula": "BiOF", "space_group": "P4/nmm", "property": "Seebeck coefficient against doping and temperature", "of": {"carriers": "holes"}, "method": {"name": "Boltzmann equation at a constant relaxation time, on HSE06's bands with spin–orbit coupling, as our own script fitted them to its levels and r²SCAN's", "program": "The DFT code and BoltzTraP2 26.3.1"}, "notes": ["BoltzTraP2 interpolated the bands from 168 k-points that symmetry leaves distinct, and misses further points near the edges by about 1 meV.", "Each mass is that of one parabolic band with as many holes and the same conductivity or Seebeck coefficient.", "The values without an axis are for grains of all orientations side by side.", "While one sign of carrier conducts, the coefficient depends on how the relaxation time changes with energy, and not on its length. The second set of values has scattering in proportion to the density of states, which in doped crystals missed measurements by more, nearly always falling short, and sometimes had the wrong sign.", "Doping only moves the Fermi level in the static crystal's bands, which is crude at 10²¹ per cm³. Phonon drag and polarons are left out, and whether the crystal can be so doped or so heated isn't calculated.", "The remaining notes are on the crystal's structure and ground state.", "With spin–orbit coupling a gap in r²SCAN is usually too narrow, so it needn't be nearer the real one than the gap without."], "caution": "Some of these results are doubtful; see the notes after them.", "values": {"net_doping_per_cm3": [1e+18, 1e+19, 1e+20, 1e+21], "seebeck_coefficient_microvolt_per_K": {"300 K": [700, 501, 303, 115], "600 K": [773, 574, 377, 184], "900 K": [818, 620, 422, 228]}, "seebeck_coefficient_with_scattering_by_density_of_states_microvolt_per_K": {"300 K": [683, 484, 286, 92], "600 K": [740, 541, 343, 147], "900 K": [785, 586, 388, 196]}, "seebeck_coefficient_by_axis_microvolt_per_K": {"a": {"300 K": [737, 538, 340, 145], "600 K": [817, 619, 421, 225], "900 K": [859, 661, 463, 265]}, "c": {"300 K": [679, 481, 282, 89], "600 K": [729, 531, 332, 132], "900 K": [755, 556, 358, 156]}}, "conductivity_over_relaxation_time_1e18_per_ohm_m_s": {"300 K": [0.01, 0.1, 1.0, 10], "600 K": [0.01, 0.1, 1.0, 9.9], "900 K": [0.0096, 0.096, 0.96, 9.4]}, "conductivity_over_relaxation_time_by_axis_1e18_per_ohm_m_s": {"a": {"300 K": [0.0053, 0.053, 0.55, 7.1], "600 K": [0.0074, 0.074, 0.75, 8.4], "900 K": [0.0087, 0.087, 0.88, 9.3]}, "c": {"300 K": [0.019, 0.19, 1.9, 17], "600 K": [0.015, 0.15, 1.5, 13], "900 K": [0.011, 0.11, 1.1, 9.6]}}, "fermi_level_below_the_valence_band_top_eV": {"300 K": [-0.15, -0.09, -0.03, 0.06], "600 K": [-0.35, -0.23, -0.11, 0.03], "900 K": [-0.57, -0.39, -0.21, -0.01]}, "conductivity_mass_in_electron_masses": {"300 K": [2.8, 2.8, 2.8, 2.7], "600 K": [2.8, 2.8, 2.8, 2.8], "900 K": [2.9, 2.9, 2.9, 3.0]}, "seebeck_mass_in_electron_masses": {"300 K": [4.9, 4.9, 4.9, 4.3], "600 K": [4.3, 4.4, 4.3, 4.2], "900 K": [4.1, 4.1, 4.1, 4.0]}, "highest_power_factor_over_relaxation_time_1e10_W_per_m_K2_s": {"300 K": 14, "600 K": 34, "900 K": 49}, "doping_at_that_power_factor_per_cm3": {"300 K": 6e+20, "600 K": 1e+21, "900 K": 1e+21}, "seebeck_coefficient_at_that_power_factor_microvolt_per_K": {"300 K": 158, "600 K": 184, "900 K": 228}, "gap_of_these_bands_eV": 4.04}, "structure": {"origin_choice": 2, "cell": {"a": 3.741, "c": 6.217}, "sites": [["Bi", "2c", 0.25, 0.25, 0.2077], ["O", "2a", 0.75, 0.25, 0], ["F", "2c", 0.25, 0.25, 0.6531]], "relaxed_in": "r²SCAN", "starting_structure": "a measured one from the Crystallography Open Database"}, "ground_state": {"method": "r²SCAN", "program": "dft", "energy_above_hull_meV_per_atom": 0, "magnetic_order": "none"}, "notes_on_the_results": {"notes": ["The bands are r²SCAN's, corrected by a fit to HSE06's own levels at 60 k-points. Near the edges the fit misses a point that is left out of it by about 1 meV, on average.", "The bands have a gap of 4.04 eV, against a gap of 3.30 eV in r²SCAN with spin–orbit coupling.", "Within 0.3 eV of their top, the valence bands have maxima at Z (one valley). Valleys with a barrier of under 15 meV between them count as one.", "The highest power factor is sought among the dopings of 10¹⁷ to 10²¹ per cm³ that give the coefficient the carriers' own sign, and leave the Fermi level within 0.5 eV of the gap. At 600 and 900 K it is still rising at one of those limits.", "The remaining notes are on the crystal's structure and ground state.", "Without spin–orbit coupling, a wide gap in r²SCAN of an oxide of Bi is typically within about 10% of the measured edge of absorption."], "on_the_method": {"known_error": "In our only tests with gaps over 1 eV in r²SCAN, on three oxides and TiCoSb, whose gaps reach 2.2 eV, it fell short of all 14 measured coefficients, typically by a third."}}, "run_times": {"this_property": ["r²SCAN+SOC single point with band energies, 5 runs (6 atoms, 100 k-points): from 8 s (bands at 4 k-points) to 16 s (bands at 50 k-points) on 4 vCPUs (AMD EPYC), summing to 57 s.", "r²SCAN+SOC single point with band energies (6 atoms, 100 k-points, bands at 99 k-points): 9 s on 16 vCPUs (AMD EPYC).", "Gaussian-process model of a hybrid's correction to the bands, 3 runs: 1 to 2 s each on 4 vCPUs (AMD EPYC), summing to 5 s.", "HSE06+SOC single point with band energies, 2 runs (6 atoms, 75 k-points, light settings): 42 s (bands at 20 k-points) and 50 s (bands at 28 k-points) on 16 vCPUs (AMD EPYC).", "BoltzTraP2, band interpolation and Boltzmann transport (6 atoms, 6 bands, 168 irreducible k-points): 5 s on 4 vCPUs (AMD EPYC).", "BoltzTraP2, band interpolation and search for valleys (6 atoms, 6 bands, 168 irreducible k-points): 3 s on 4 vCPUs (AMD EPYC).", "Together these used 32 vCPU-minutes."]}}